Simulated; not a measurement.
{"series": "MoOBr2* → MoOBr* + Br* on Mo₃Si(110)", "what_changes": "the layer that covers the face", "about": "These values are gathered from the members' own records, and the series may have further members that aren't given here. A pair of members is compared in the methods that have both. The methods disagree on it if two put it in opposite orders, each by more than any stated margin, and it's otherwise too close to tell if one is within that margin. Signs are counted likewise. A percentage is null where the mean size is within the margin. Agreement between methods doesn't show that they're right.", "quantities": [{"quantity": "the top above the reactants, in eV", "methods_and_checks": ["Plane-wave PAW DFT. rev-vdW-DF2 made the structures and vibrations, from starts that learned potentials proposed, and r²SCAN+rVV10, optB88-vdW and RPBE are single points on those structures. optB88-vdW is close kin to rev-vdW-DF2, so their agreement shows little. RPBE has no dispersion, so it binds large fragments too weakly, to the slab and to each other. A star marks what is adsorbed. Energies are electronic, with no zero-point energy unless they say so. PET-MAD ran with D3 dispersion. A covered cell keeps its whole layer, and no barrier to getting through that is counted. Against 15 barriers of small molecules on Ru, Rh, Ir and NiAl, derived from measurements (three are those of functionals that match molecular beams, one of them RPBE), the mean absolute error was 0.41 eV (46% of the mean size) in rev-vdW-DF2, 0.50 (55%) in r²SCAN+rVV10, 0.35 (39%) in optB88-vdW and 0.16 (18%) in RPBE. On average rev-vdW-DF2 put the 7 from the gas 0.56 eV (77%) too low, the 5 splittings on the surface 0.29 eV (31%) too low and the 3 recombinations 0.28 eV (22%) too high. In rev-vdW-DF2, 29 differences between them of over 0.2 eV (0.87 on average) were 58% off, and 86% had the right sign. So rev-vdW-DF2 missed our pass mark (0.2 eV and 25%, with differences under 50% off and 85% right in sign). RPBE met it. Trends between faces are barely tested. No measured case had a halogen, a precursor or a large ligand, or was on Mo or a silicide. That check is of clean faces. Among spectators only two values were checked, water's binding among O on Ru and CO's barrier to burning among O on Rh (with 0.44 of a layer, against the measured 0.5), and the mean absolute error was 0.18 eV (20% of the mean size) in rev-vdW-DF2, 0.33 (37%) in r²SCAN+rVV10, 0.18 (21%) in optB88-vdW and 0.27 (30%) in RPBE. These are too few for a pass."], "members": [{"member": "none", "rev-vdW-DF2": 0.21, "r²SCAN+rVV10": 0.2, "optB88-vdW": 0.17, "RPBE": -0.04}, {"member": "O*, 16 in the cell, or 11.8 a nm²", "note": "Its own record lists doubts. ", "rev-vdW-DF2": 0.18, "r²SCAN+rVV10": 0.22, "optB88-vdW": 0.1, "RPBE": 0.08}], "agreement": {"margin": 0.05, "all methods but RPBE": {"on_each_member's_sign": {"agree": 2, "disagree": 0}, "on_each_pair's_order": {"agree": 0, "disagree": 0, "too_close_to_tell": 1}}, "all methods": {"on_each_member's_sign": {"agree": 1, "disagree": 0, "too_close_to_tell": 1}, "on_each_pair's_order": {"agree": 0, "disagree": 1}}, "r²SCAN+rVV10 against rev-vdW-DF2": {"on_each_member's_sign": {"agree": 2, "disagree": 0}, "on_each_pair's_order": {"agree": 0, "disagree": 0, "too_close_to_tell": 1}, "mean_difference": 0.015, "mean_absolute_difference_as_percent_of_the_mean_size": 12.8, "mean_absolute_difference_in_changes_between_members_as_percent_of_their_mean_size": null}, "optB88-vdW against rev-vdW-DF2": {"on_each_member's_sign": {"agree": 2, "disagree": 0}, "on_each_pair's_order": {"agree": 0, "disagree": 0, "too_close_to_tell": 1}, "mean_difference": -0.06, "mean_absolute_difference_as_percent_of_the_mean_size": 30.8, "mean_absolute_difference_in_changes_between_members_as_percent_of_their_mean_size": null}, "RPBE against rev-vdW-DF2": {"on_each_member's_sign": {"agree": 1, "disagree": 0, "too_close_to_tell": 1}, "on_each_pair's_order": {"agree": 0, "disagree": 0, "too_close_to_tell": 1}, "mean_difference": -0.175, "mean_absolute_difference_as_percent_of_the_mean_size": 89.7, "mean_absolute_difference_in_changes_between_members_as_percent_of_their_mean_size": null}}}]}